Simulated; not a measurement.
{"formula": "CoIr3", "space_group": "Pm-3m", "property": "plasma frequency and Fermi velocity", "method": {"name": "r²SCAN", "program": "The DFT code and BoltzTraP2 26.3.1", "known_error": "In our tests on 28 metals, its plasma frequencies missed the measured ones by 13% in the median and were mostly too high, most of all in the magnets Fe and FeSn, at 1.7 and 2.6 times the measured."}, "notes": ["BoltzTraP2 interpolated the bands from 441 irreducible k-points. The sums over the Fermi surface are at 300 K, without spin–orbit coupling, averaged over magnetic domains. The plasma frequency is Drude's, unscreened. All electrons are taken to have one mean free path λ, which isn't calculated. Correlations that make electrons heavier are left out.", "These are the figures of the magnetic order that is given, and can change much with that order.", "The remaining notes are on the crystal's structure and ground state.", "r²SCAN puts the magnetic metals Cr, Fe and Co too low in energy beside many of their compounds, so one that has been made can seem unstable, most of all where that element is among its competing phases.", "r²SCAN can give a metal moments that are too large, or that the real one lacks, and can choose the wrong order."], "caution": "The crystal's structure or ground state is in some doubt; see the notes after the results.", "values": {"plasma_frequency_eV": 5.25, "rms_fermi_velocity_1e5_m_per_s": 3.96, "resistivity_times_mean_free_path_1e-16_ohm_m2": 7.67}, "structure": {"cell": {"a": 3.783}, "sites": [["Co", "1a", 0, 0, 0], ["Ir", "3c", 0, 0.5, 0.5]], "relaxed_in": "r²SCAN", "starting_structure": "a calculated one from the Alexandria database"}, "ground_state": {"method": "r²SCAN", "program": "dft", "energy_above_hull_meV_per_atom": 42, "magnetic_order": "antiferromagnetic"}, "notes_on_the_results": {"notes": ["On their own k-mesh, these sums have 0.91 states per eV and atom at the Fermi level.", "The remaining notes are on the crystal's structure and ground state.", "Another structure of this formula, one built by analogy with a form of NiIr₃, in space group I4/mmm, lies 39 meV per atom below the crystal.", "In its magnetic order, a distortion strains the crystal by up to 0.3%, which is averaged out in the structure that is given."]}, "run_times": {"this_property": ["r²SCAN single point with band energies, 5 runs (8 atoms, 784 k-points, spin-polarised): from 8 s (bands at 184 k-points) to 26 s (bands at 320 k-points) on 16 vCPUs, summing to 83 s.", "BoltzTraP2, band interpolation and Boltzmann transport, 3 runs (8 atoms, 20 bands): from 9 s (80 irreducible k-points) to 9 s (441 irreducible k-points) on 4 vCPUs (AMD EPYC), summing to 27 s.", "Together these used 24 vCPU-minutes."]}}